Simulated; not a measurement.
{"what": "The passage of one Li atom through monolayer 1T-ZrS₂ with two S vacancies, one in each face and as close as they can be.", "series": ["Metals through monolayer 1T-ZrS₂ with two S vacancies, one in each face and as close as they can be (the metal changes)", "Li through openings in monolayer 1T-ZrS₂ (the opening changes)", "Li through sheets with two chalcogen vacancies, one in each face and as close as they can be (the sheet changes)"], "method": "Plane-wave PAW DFT in our DFT code, with a smooth cutoff about 330 eV, Gaussian smearing of 0.01 eV, a dipole correction and a search for lower electronic states at each minimum and top. Structures, and every value that names no other method, are from r²SCAN+rVV10 on Γ alone, at its own lattice constant. The values of HSE06+rVV10, rev-vdW-DF2, RPBE are single points at those structures, and not their own minima or saddles. HSE06's rVV10 has our DFT code's own fitted damping. RPBE has no dispersion. Each value under energies includes the change that r²SCAN+rVV10 gave on a Γ-centred 3×3 k-mesh. The periodic cell is neutral, with one guest, and the sheet free-standing, with no substrate, metal film or field. Energies are static, with no zero-point or thermal terms, and with collinear spin and no spin–orbit coupling.", "search": "The learned potential PET-MAD-S 1.6 proposed the structures: it dropped the atom on up to ten spots of each face (or of one, where they're alike) and put it at 16 random places in the sheet, all within 3.4 Å of the defect's middle, and relaxed 14 ways through, of which 2 had their minima relaxed in DFT. The minima and tops given here were then relaxed in r²SCAN+rVV10, with every atom free and the cell fixed, the tops by a climbing elastic band. The atom was also dropped into the widest channel in r²SCAN+rVV10 itself. The path is the lowest over all those hops, which may be joined through copies by symmetry. Hops that looked far lower than the highest weren't climbed. No path was tried on which the atom stays behind in place of one of the sheet's, so a lower route may exist. The landings and the path were chosen on the coarser k-mesh. In choosing the deepest minimum, one more within 0.15 eV of the lowest was also compared on the finer one.", "lab_check": "The barriers are unchecked, as we found no measured one for a metal's passage through a known opening. Against related measurements, mostly on supported sheets or bulk crystals, r²SCAN+rVV10 missed two of our marks. Taking a top under the free atom's energy plus 0.3 eV as passable, it gave 4 of 5 reported outcomes (3 of them inferred with DFT's help), but not the only one that was blocked, Au at bilayer silica. For K on graphene it gave a binding 46% (0.46 eV) stronger, and a height just over 7% lower, than those on graphite, against marks of 25% and 7%. It met our marks on 6 bond lengths in graphene's holes (1.2% off on average; 4 are EXAFS fits of N-doped carbon powders) and on adatoms' sites and magnetism (5 of 6 right, but not Co's site).", "known_errors": "The search can miss a lower path or minimum. A second one, with other random starts and twice the effort, moved 5 of 58 random cases' barriers by over 0.1 eV: one down by 0.4 eV (53%), and four up by 8 to 14%. Another learned potential led DFT to a barrier over 0.1 eV lower in 2 of 27 (by 4 to 5%), and to such a deeper minimum in 1 of 28 (by 7% of its binding). Cells about twice as large moved 10 barriers by 0.05 eV on average (1.5% of their mean, but 45% of the smallest), and their binding energies by up to 7%, though the cases that depend most on the k-mesh weren't among them. In 4 cases VASP, on the same structures, differed by up to 0.02 eV in the barrier (at most 8%) and up to 0.13 eV in the binding energy (29% of that one).", "definitions": "A minimum counts if the guest has pulled none of the sheet's atoms from its place and lies within 4.2 Å of the defect's axis, or else only where no other was found. A landing is the lowest such one that an atom dropped from that side relaxed into, which can lie within the sheet, or at which the proposed paths stopped at over 1.9 Å from the middle on that side, if the way from there has the same top. A barrier is the path's top over that landing, so it leaves out the energy to get away again afterwards. The binding energy is the free atom's and the empty sheet's, less that of the deepest minimum that counts, which needn't lie on the path. A height is over the sheet's middle plane, as that lies about the atom. The solid metal is bcc Li.", "empty_sheet": {"cell": "Zr16S30", "unstrained_lattice_constant_A": 3.678, "faces_are_alike": true, "widest_straight_channel_radius_to_the_nuclei_A": 2.24, "cell_moment_muB": {"r²SCAN+rVV10": 2.0, "HSE06+rVV10": 2.0, "rev-vdW-DF2": 2.0, "RPBE": 2.0}, "about_the_moments": "On the finer k-mesh r²SCAN+rVV10 gives the cell 2.22 μB, so these moments, and the splitting of any levels, come partly from the coarser one.", "highest_filled_and_lowest_empty_level_from_the_upper_vacuum_eV": {"r²SCAN+rVV10": [-5.22, -5.12], "HSE06+rVV10": [-5.25, -4.98]}, "about": "This is the lowest form that was found from starts near the plain cut. One whose atoms have hopped to other sites could be lower.", "largest_move_as_the_opening_relaxed_A": 0.41}, "free_atom_moment_muB": {"r²SCAN+rVV10": 1.0, "HSE06+rVV10": 1.0, "rev-vdW-DF2": 1.0, "RPBE": 1.0}, "outcome": "In r²SCAN+rVV10 the cell's moment is 1 μB at the upper landing and 3 at the top, so the barrier assumes that the spin changes freely on the way.", "energies": {"barrier_from_above_eV": {"r²SCAN+rVV10": 1.79, "HSE06+rVV10": 1.6, "rev-vdW-DF2": 1.64, "RPBE": 1.47}, "binding_energy_eV": {"r²SCAN+rVV10": 2.87, "HSE06+rVV10": 2.77, "rev-vdW-DF2": 2.84, "RPBE": 2.64}, "top_over_the_free_atom_eV": {"r²SCAN+rVV10": -1.07, "HSE06+rVV10": -1.17, "rev-vdW-DF2": -1.2, "RPBE": -1.18}, "deepest_minimum_over_the_solid_metal_eV": {"r²SCAN+rVV10": -1.25}, "top_over_the_solid_metal_eV": {"r²SCAN+rVV10": 0.55}, "deepest_minimum_over_an_adatom_on_the_perfect_sheet_eV": {"r²SCAN+rVV10": 0.2, "HSE06+rVV10": 0.18, "rev-vdW-DF2": 0.18, "RPBE": 0.18}, "top_over_an_adatom_on_the_perfect_sheet_eV": {"r²SCAN+rVV10": 1.99, "HSE06+rVV10": 1.78, "rev-vdW-DF2": 1.82, "RPBE": 1.65}}, "agreement": {"barrier_from_above": "The 4 functionals span 0.32 eV (18% of r²SCAN+rVV10's value), and agree on the sign.", "binding_energy": "The 4 functionals span 0.23 eV (8% of r²SCAN+rVV10's value), and agree on the sign.", "top_over_the_free_atom": "The 4 functionals span 0.13 eV (12% of r²SCAN+rVV10's value), and agree on the sign."}, "rates": {"about": "log₁₀ of the passages a second of an atom at the upper landing, by Arrhenius's law with an assumed, and not calculated, attempt frequency of 10¹³ per second. It leaves out getting away on the far side, and the atom's leaving by easier ways.", "at_100_C": {"r²SCAN+rVV10": -11.2, "HSE06+rVV10": -8.6, "rev-vdW-DF2": -9.1, "RPBE": -6.9, "spread_in_decades": 4.3}, "at_400_C": {"r²SCAN+rVV10": -0.4, "HSE06+rVV10": 1.0, "rev-vdW-DF2": 0.7, "RPBE": 2.0, "spread_in_decades": 2.4}}, "landing_from_above": {"height_A": 2.69, "nearest_neighbours_A": {"S": [2.36, 2.42, 2.44], "Zr": [3.31]}, "guest_hirshfeld_moment_muB": 0.0, "guest_bader_charge_e": 0.91, "largest_move_of_a_sheet_atom_A": 0.12, "cell_moment_muB": {"r²SCAN+rVV10": 1.0, "HSE06+rVV10": 1.0, "rev-vdW-DF2": 1.0, "RPBE": 1.0}, "about_the_moments": "On the finer k-mesh r²SCAN+rVV10 gives the cell 3.22 μB, so these moments, and the splitting of any levels, come partly from the coarser one.", "highest_filled_and_lowest_empty_level_from_the_upper_vacuum_eV": {"r²SCAN+rVV10": [-4.76, -4.63], "HSE06+rVV10": [-4.81, -4.46]}}, "top_of_the_path": {"height_A": -0.24, "nearest_neighbours_A": {"S": [2.31, 2.4, 2.46], "Zr": [2.86, 2.9, 3.07]}, "guest_hirshfeld_moment_muB": 0.01, "guest_bader_charge_e": 0.88, "sheet_bonds_opened": ["S–Zr from 2.64 to 4.48 Å", "S–Zr from 2.54 to 4.75 Å"], "sheet_bonds_made": ["S–Zr from 4.62 to 2.63 Å", "S–Zr from 4.32 to 2.75 Å"], "largest_move_of_a_sheet_atom_A": 2.55, "cell_moment_muB": {"r²SCAN+rVV10": 3.0, "HSE06+rVV10": 3.0, "rev-vdW-DF2": 3.0, "RPBE": 3.0}, "about_the_moments": "On the finer k-mesh r²SCAN+rVV10 gives the cell 2.78 μB, so these moments, and the splitting of any levels, come partly from the coarser one.", "highest_filled_and_lowest_empty_level_from_the_upper_vacuum_eV": {"r²SCAN+rVV10": [-5.19, -5.02], "HSE06+rVV10": [-5.31, -4.89]}, "energy_of_bending_the_sheet_alone_eV": 1.85}, "lower_minimum_away_from_the_opening": {"under_the_deepest_that_counts_eV": 0.32, "height_A": 2.7, "from_the_axis_A": 4.95, "nearest_neighbours_A": {"S": [2.35, 2.41, 2.41]}, "sheet_bonds_opened": ["S–Zr from 2.64 to 4.36 Å"], "sheet_bonds_made": ["S–Zr from 4.62 to 2.63 Å"]}, "path": {"about": "From above to below, in r²SCAN+rVV10, without the finer mesh. Energies count from the landing from above, and the images' include the smearing's entropy.", "steps": [{"minimum_eV": 0.0, "height_A": 2.69, "nearest_neighbours_A": {"S": [2.36, 2.42, 2.44], "Zr": [3.31]}}, {"hop": "climbed", "top_eV": 0.66, "images_height_A": [2.69, 2.9, 3.05, 2.9, 2.64, 2.49, 2.33, 2.34], "images_eV": [0.0, 0.18, 0.43, 0.56, 0.66, 0.6, 0.4, 0.34], "images_cell_moment_muB": [1.0, 1.0, 1.0, 1.0, 1.0, 1.0, 1.0, 1.0]}, {"minimum_eV": 0.34, "height_A": 2.34, "nearest_neighbours_A": {"S": [2.34, 2.34]}}, {"hop": "climbed", "top_eV": 0.66, "images_height_A": [2.34, 2.75, 2.95, 2.89, 2.89, 2.9, 2.9, 2.89, 2.91], "images_eV": [0.34, 0.39, 0.41, 0.32, 0.44, 0.66, 0.43, 0.06, 0.01], "images_cell_moment_muB": [1.0, 1.0, 1.0, 1.0, 1.0, 1.0, 1.0, 1.0, 1.0], "its_dips_relaxed": [{"minimum_eV": 0.32, "height_A": 2.89, "nearest_neighbours_A": {"S": [2.48, 2.49, 2.51], "Zr": [2.94]}}]}, {"minimum_eV": 0.01, "height_A": 2.91, "nearest_neighbours_A": {"S": [2.48, 2.5, 2.51], "Zr": [2.96]}}, {"hop": "climbed", "top_eV": 1.75, "images_height_A": [2.91, 2.83, 2.49, 1.06, -0.24, -1.73, -2.33, -2.93, -2.92], "images_eV": [0.01, 0.4, 0.82, 1.25, 1.75, 1.69, 0.94, 0.03, -0.3], "images_cell_moment_muB": [1.0, 1.0, 1.0, 1.0, 3.0, 1.0, 1.0, 1.0, 1.0]}, {"minimum_eV": -0.3, "height_A": -2.93, "nearest_neighbours_A": {"S": [2.42, 2.47, 2.48], "Zr": [3.04]}}, {"hop": "not climbed, as it looked far lower than the highest"}, {"minimum_eV": 0.1, "height_A": -2.91, "nearest_neighbours_A": {"S": [2.43, 2.45, 2.49], "Zr": [3.03]}}, {"hop": "climbed", "top_eV": 0.71, "images_height_A": [-2.91, -2.97, -2.79, -2.52, -2.64, -2.89, -3.04, -2.93, -2.69], "images_eV": [0.1, 0.3, 0.39, 0.48, 0.71, 0.58, 0.45, 0.23, 0.0], "images_cell_moment_muB": [1.0, 1.0, 1.0, 1.0, 1.0, 1.0, 1.0, 1.0, 1.0]}, {"minimum_eV": 0.0, "height_A": -2.69, "nearest_neighbours_A": {"S": [2.36, 2.42, 2.44], "Zr": [3.31]}}], "crosses_this_far_from_the_axis_A": 2.4}, "structures": {"about": "Cartesian positions in Å, from r²SCAN+rVV10, of the guest and of 24 of the sheet's atoms about its way.", "cell": [[14.714, 0.0, 0.0], [-7.357, 12.742, 0.0], [0.0, 0.0, 17.0]], "empty": ["Zr -1.08 1.88 0.00", "S -0.90 3.76 1.49", "S -2.80 2.66 -1.49", "Zr 2.81 -4.87 0.00", "Zr 1.08 -1.88 0.00", "S 2.80 -2.66 1.49", "S 0.90 -3.76 -1.49", "Zr 3.03 1.75 -0.27", "S 4.54 0.57 1.35", "S 2.62 -0.50 -1.39", "S 2.76 3.65 1.35", "S 0.88 2.52 -1.39", "Zr 4.62 -1.59 -0.05", "Zr -4.66 -4.86 -0.05", "S -2.79 -5.82 1.50", "S -4.75 -2.74 1.58", "Zr -4.62 1.59 0.05", "S -2.62 0.50 1.38", "S -4.54 -0.57 -1.35", "Zr -0.93 -4.80 0.05", "S 0.93 -5.82 1.49", "Zr -3.03 -1.75 0.27", "S -0.88 -2.52 1.39", "S -2.76 -3.65 -1.35"], "landing_from_above": ["Li 0.91 -3.74 2.61", "Zr -1.09 1.88 -0.01", "S -0.90 3.75 1.48", "S -2.82 2.65 -1.49", "Zr 2.82 -4.86 -0.09", "Zr 1.08 -1.88 -0.11", "S 2.76 -2.65 1.49", "S 0.88 -3.77 -1.57", "Zr 3.03 1.75 -0.26", "S 4.53 0.57 1.38", "S 2.66 -0.49 -1.41", "S 2.77 3.66 1.36", "S 0.88 2.52 -1.39", "Zr 4.64 -1.58 -0.04", "Zr -4.66 -4.85 -0.03", "S -2.75 -5.82 1.49", "S -4.72 -2.74 1.62", "Zr -4.62 1.59 0.09", "S -2.60 0.50 1.41", "S -4.56 -0.57 -1.32", "Zr -0.95 -4.82 -0.04", "S 0.93 -5.81 1.49", "Zr -3.02 -1.73 0.27", "S -0.84 -2.56 1.40", "S -2.78 -3.62 -1.37"], "top_of_the_path": ["Li -1.41 -1.95 0.12", "Zr -0.91 1.87 -0.55", "S -0.85 3.57 1.13", "S -2.74 2.85 -1.94", "Zr 2.98 -4.90 0.31", "Zr 1.20 -2.11 1.29", "S 3.28 -2.96 2.12", "S 1.03 -3.40 -0.73", "Zr 2.79 1.85 -0.05", "S 4.41 0.58 1.40", "S 0.86 0.14 0.34", "S 2.70 3.74 1.41", "S 1.06 2.77 -1.76", "Zr 4.93 -1.72 0.45", "Zr -4.40 -4.78 0.16", "S -2.74 -5.96 1.70", "S -4.60 -2.47 1.19", "Zr -4.68 1.57 -0.69", "S -2.64 -0.01 -0.13", "S -5.44 -0.26 -2.24", "Zr -0.78 -4.93 0.49", "S 1.13 -6.07 1.72", "Zr -4.01 -1.93 -1.15", "S -0.81 -2.95 2.21", "S -2.36 -3.79 -1.21"]}, "run_times": ["relaxation with r²SCAN+rVV10 in our DFT code (3 atoms): 7 s on 8 vCPUs (AMD EPYC).", "starting structures, relaxed by the learned potential PET-MAD-S 1.6 (46 atoms): 48 s on 4 vCPUs (AMD EPYC).", "r²SCAN+rVV10 relaxations in our DFT code, with searches for lower electronic states, 31 runs (46 to 47 atoms): 88 to 474 s each on 16 vCPUs (AMD EPYC).", "a search for resting places and paths, by the learned potential PET-MAD-S 1.6 (47 atoms): 456 s on 8 vCPUs (AMD EPYC).", "r²SCAN+rVV10 climbing elastic band in our DFT code, with a search for lower electronic states at its top, 5 runs (47 atoms): 549 to 1,177 s each on 16 vCPUs (AMD EPYC).", "single points in our DFT code, with searches for lower electronic states, by r²SCAN+rVV10, rev-vdW-DF2, RPBE, 5 runs (1 to 47 atoms): 42 to 1,242 s each on 16 vCPUs (AMD EPYC, Intel Xeon Platinum 8259CL).", "HSE06+rVV10 single point in our DFT code, started from r²SCAN+rVV10's, with searches for lower electronic states, 4 runs (1 to 47 atoms): 14 to 54 s each on one H200.", "single points in our DFT code, with searches for lower electronic states, by r²SCAN+rVV10 (46 atoms): 126 s on 16 vCPUs (AMD EPYC).", "r²SCAN+rVV10 relaxation of the solid metal in our DFT code (1 atoms): 13 s on 8 vCPUs (AMD EPYC)."]}